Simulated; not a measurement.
{"formula": "C12H7NO3", "space_group": "P-1", "property": "orbital make-up of the electronic states", "method": {"name": "r²SCAN+rVV10, with Löwdin's projections of the states", "program": "our DFT code", "known_error": "In our tests on 61 crystals, our DFT code and VASP agreed within 0.05 eV on a centre and 1 point on a share nine times in ten, but another choice of orbitals often changes a share by 10 to 60% of itself, and typically moves a centre by 0.1 eV, or by 0.3 for an early metal's d and 0.7 for a metal's p."}, "notes": ["Our DFT code projects the states on free atoms' orbitals, made orthogonal by Löwdin's method, and our own script averages over energy, so counts and shares are approximate.", "A shell's centre is the mean energy of the middle 80% of its filled states, over all its element's atoms, and its marks are the means around their 10% and 90% points. Its count includes its share of the bonds, so a formally empty shell has one too.", "What a shell has below the lowest energy that is counted, as in the 2s bands of N, O and F, is left out, so its count can be short.", "Energies are from the valence-band top, and states are counted down to −12 eV. A shell may have gaps between its marks, so its centre is a mean and needn't be a level. Weight in a distant band can pull a mark far out, and the centre too.", "The shares of the highest filled and the lowest empty state are means over any states that are degenerate with them. Those within 0.3 eV can differ, since a flatter band nearby can outweigh that state.", "The rest of the states lies in shells that aren't named, such as most elements' outer s, or in no orbital, as between the atoms.", "The remaining notes are on the crystal's structure and ground state.", "In a crystal of molecules, the gap in r²SCAN+rVV10 was typically 35 to 45% narrower than by G₀W₀ in our tests."], "structure": {"cell": {"a": 6.782, "b": 6.851, "c": 10.42, "alpha": 75.25, "beta": 85.83, "gamma": 69.08}, "sites": [["C", "2i", 0.0055, 0.1876, 0.3176], ["C", "2i", 0.0122, 0.6951, 0.2668], ["C", "2i", 0.0221, 0.2084, 0.1823], ["C", "2i", 0.0651, 0.7322, 0.0335], ["C", "2i", 0.1471, 0.6914, 0.1606], ["C", "2i", 0.15, 0.7417, 0.9025], ["C", "2i", 0.1524, 0.2215, 0.9831], ["C", "2i", 0.1956, 0.7829, 0.6314], ["C", "2i", 0.2023, 0.2586, 0.7551], ["C", "2i", 0.2916, 0.2139, 0.8802], ["C", "2i", 0.35, 0.7139, 0.8487], ["C", "2i", 0.3706, 0.7351, 0.7129], ["H", "2i", 0.0705, 0.6604, 0.367], ["H", "2i", 0.1411, 0.1517, 0.3797], ["H", "2i", 0.2196, 0.796, 0.526], ["H", "2i", 0.3129, 0.6567, 0.1778], ["H", "2i", 0.4592, 0.174, 0.8932], ["H", "2i", 0.4859, 0.6782, 0.9109], ["H", "2i", 0.4767, 0.2853, 0.3323], ["O", "2i", 0.2067, 0.1846, 0.1134], ["O", "2i", 0.2624, 0.2994, 0.5311], ["O", "2i", 0.4706, 0.7841, 0.3379], ["N", "2i", 0.3407, 0.2576, 0.642]], "relaxed_in": "r²SCAN+rVV10", "starting_structure": "a measured one from the Crystallography Open Database"}, "values": {"filled_shells": {"C 2p": {"electrons_per_atom": 2.7, "centre_eV": -4.71, "lower_mark_eV": -9.3, "upper_mark_eV": -0.8}, "H 1s": {"electrons_per_atom": 0.7, "centre_eV": -5.73, "lower_mark_eV": -9.7, "upper_mark_eV": -3.0}, "O 2p": {"electrons_per_atom": 4.3, "centre_eV": -4.16, "lower_mark_eV": -8.7, "upper_mark_eV": -1.3}, "N 2p": {"electrons_per_atom": 1.8, "centre_eV": -7.89, "lower_mark_eV": -8.5, "upper_mark_eV": -6.4}}, "shares_within_0.3_eV_of_the_valence_band_top_percent": {"C 2p": 89, "O 2p": 10, "the rest": 1}, "shares_within_0.3_eV_of_the_conduction_band_bottom_percent": {"O 2p": 39, "C 2p": 36, "N 2p": 23, "the rest": 3}, "shares_of_the_highest_filled_state_percent": {"C 2p": 85, "O 2p": 14, "the rest": 1}, "shares_of_the_lowest_empty_state_percent": {"O 2p": 39, "C 2p": 36, "N 2p": 21, "the rest": 3}}, "ground_state": {"method": "r²SCAN+rVV10", "program": "our DFT code", "energy_above_hull_meV_per_atom": 370, "magnetic_order": "none"}, "notes_on_the_results": {"notes": ["The remaining notes are on the crystal's structure and ground state.", "Its volume ends 7% smaller than in the measured structure from which it began. The calculation leaves out thermal and zero-point expansion."]}, "run_times": {"this_property": ["Our DFT code, r²SCAN+rVV10 single point with density of states (46 atoms, 48 k-points, 486-point k-mesh for the density of states): 67 s on 16 vCPUs (AMD EPYC)."]}}